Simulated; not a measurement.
{"formula": "VMoO2", "space_group": "Pc", "property": "electric field gradients and quadrupole couplings", "method": {"name": "r²SCAN+U (U = 1 eV on V and 2.7 eV on Mo)", "program": "our DFT code", "known_error": "In our tests on 74 crystals, none a known magnet or with a U, 83 quadrupole couplings lay typically 10% from the measured ones, but small ones can be far off, and in four salts with nearly degenerate d orbitals Fe's Mössbauer splittings were mostly 1.6 to 3 times too large."}, "notes": ["The gradients are for atoms at rest. Vzz is the tensor's principal value of largest size. A coupling is the size of eQVzz/h, for the isotope's tabulated quadrupole moment Q (Stone, IAEA, INDC(NDS)-0833, 2021). A site's number counts its element's sites in the structure's order.", "The gradients are those of the magnetic state, whose order, uneven filling of the orbitals or slight distortion can give a site a gradient or an asymmetry that the structure's symmetry forbids. Where it makes a site's atoms differ, the largest is given. An NQR line leaves out the hyperfine field of that order, which would split it.", "The remaining notes are on the crystal's structure and ground state.", "The gap in r²SCAN+U may be too narrow, but a U on Mo or W can also open a gap in a crystal that is really a metal.", "r²SCAN+U can choose the wrong magnetic order, or give one to a crystal that really has none.", "In r²SCAN+U, our DFT code puts Mo₂O₃, of which our lists have no measured sample, 0.2 eV per Mo below a mixture of Mo and MoO₂, while VASP, whose U acts on differently defined d orbitals, puts it 0.1 above. So the energy of a reaction in which trivalent Mo changes its valence is unsure by a few tenths of an eV per Mo, which can bear on the energy above the hull.", "With a U, an order of the d orbitals can distort a crystal far more than it really does."], "caution": "The crystal's structure or ground state is in some doubt; see the notes after the results.", "values": {"sites": {"V": {"Vzz_1e21_V_per_m2": -7.43, "asymmetry": 0.41, "Vzz_axis": "towards a neighbouring O", "isotope": "51V", "quadrupole_coupling_size_MHz": 9.34, "highest_NQR_line_MHz": 1.97}, "Mo": {"Vzz_1e21_V_per_m2": -15.3, "asymmetry": 0.15, "isotope": "95Mo", "quadrupole_coupling_size_MHz": 8.13, "highest_NQR_line_MHz": 2.43}, "O1": {"Vzz_1e21_V_per_m2": 1.27, "asymmetry": 0.51, "isotope": "17O", "quadrupole_coupling_size_MHz": 0.783, "highest_NQR_line_MHz": 0.225}, "O2": {"Vzz_1e21_V_per_m2": 1.51, "asymmetry": 0.55, "isotope": "17O", "quadrupole_coupling_size_MHz": 0.932, "highest_NQR_line_MHz": 0.266}}}, "structure": {"cell": {"a": 6.547, "b": 3.053, "c": 5.258, "beta": 106.36}, "sites": [["V", "2a", 0, 0.2474, 0], ["Mo", "2a", 0.4992, 0.2992, 0.5022], ["O", "2a", 0.162, 0.2367, 0.3845], ["O", "2a", 0.837, 0.2738, 0.6134]], "relaxed_in": "r²SCAN+U (U = 1 eV on V and 2.7 eV on Mo)", "starting_structure": "a calculated one from the Alexandria database"}, "ground_state": {"method": "r²SCAN+U", "program": "our DFT code", "energy_above_hull_meV_per_atom": 243, "magnetic_order": "antiferromagnetic"}, "notes_on_the_results": {"notes": ["By Löwdin's projections, V's d orbitals hold 3.29 electrons, and dxy + dx²−y² − (dxz + dyz)/2 − dz² is −0.68, with z along the axis of Vzz. These counts move charge from anions to cations, so they compare only between sites with like neighbours, and to about 0.03 electron. A positive imbalance makes Vzz more positive, but uneven p orbitals, which aren't counted, often outweigh it.", "The remaining notes are on the crystal's structure and ground state.", "The crystal's relaxation began in space group R-3m with 4 atoms in the primitive cell, and didn't keep that symmetry.", "The lowest calculated mixture of competing phases rests on the fitted energy of Mo, with which that metal's compounds are usually off by 0.1 eV for each of its atoms, and seldom by over 0.3. Alloys and other metal-rich compounds of Mo are left out in r²SCAN+U, and one of them might lower the mixture.", "The electrons with a U may settle in several states, and this is the lowest that a search found in this cell.", "A U works against bonds between atoms of Mo or W, and favours moments in their place: in our tests with r²SCAN, it removed the pairs of MoO₂'s measured structure, and took the real La₂Mo₂O₇ from 9 to 67 meV per atom above the hull. Here such atoms have moments and lie near enough to bond, so those moments, the structure and any gap may be false, and the crystal may seem more stable than it is."]}, "run_times": {"this_property": ["Our DFT code, r²SCAN+U single point with electric field gradients (16 atoms, 1,568 k-points, spin-polarised): 3.6 min on 16 vCPUs (AMD EPYC).", "Our DFT code, r²SCAN+U single point (16 atoms, 1,568 k-points, spin-polarised): 5.8 min on 16 vCPUs (AMD EPYC).", "Together these used 2.5 vCPU-hours."]}}